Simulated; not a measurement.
{"formula": "Y5ScAs6", "space_group": "C2/m", "property": "electric field gradients and quadrupole couplings", "method": {"name": "r²SCAN", "program": "dft", "known_error": "In our tests on 74 crystals, 83 quadrupole couplings of various elements lay typically 10% from the measured ones, and within 25% four times in five, though small ones can be far off."}, "notes": ["The gradients are for atoms at rest. Vzz is the tensor's principal value of largest size. A coupling is the size of eQVzz/h, for the isotope's tabulated quadrupole moment Q (Stone, IAEA, INDC(NDS)-0833, 2021). A site's number counts its element's sites in the structure's order."], "caution": "Some of these results are doubtful; see the notes after them.", "structure": {"cell": {"a": 7.069, "b": 12.244, "c": 7.068, "beta": 109.49}, "sites": [["Y", "2a", 0, 0, 0], ["Y", "4g", 0, 0.3319, 0], ["Y", "4h", 0, 0.1662, 0.5], ["Sc", "2d", 0, 0.5, 0.5], ["As", "4i", 0.2565, 0, 0.7458], ["As", "8j", 0.2444, 0.3371, 0.7449]], "relaxed_in": "r²SCAN", "starting_structure": "a calculated one from the Alexandria database"}, "values": {"sites": {"Y1": {"Vzz_1e21_V_per_m2": 2.06, "asymmetry": 0.04}, "Y2": {"Vzz_1e21_V_per_m2": -1.02, "asymmetry": 0.0}, "Y3": {"Vzz_1e21_V_per_m2": 0.03}, "Sc": {"Vzz_1e21_V_per_m2": -0.01}, "As1": {"Vzz_1e21_V_per_m2": 2.47, "asymmetry": 0.16, "Vzz_axis": "along its bonds to Sc and Y", "isotope": "75As", "quadrupole_coupling_size_MHz": 18.6, "highest_NQR_line_MHz": 9.33}, "As2": {"Vzz_1e21_V_per_m2": 2.35, "asymmetry": 0.09, "Vzz_axis": "along its bonds to Sc and Y", "isotope": "75As", "quadrupole_coupling_size_MHz": 17.7, "highest_NQR_line_MHz": 8.84}}}, "ground_state": {"method": "r²SCAN", "program": "dft", "energy_above_hull_meV_per_atom": 15, "magnetic_order": "none"}, "notes_on_the_results": {"notes": ["By Löwdin's projections, As1's p orbital along the axis of Vzz holds 1.36 electrons, and the two across it 1.37 each on average; As2's p orbital along the axis of Vzz holds 1.36 electrons, and the two across it 1.37 each on average. These counts move charge from anions to cations, so they compare only between sites with like neighbours, and to about 0.03 electron. In our tests an imbalance of under 0.2 electron followed the gradient poorly.", "At Y1, Y2, Y3 and Sc, a coarser mesh of k-points may change the gradient by up to a quarter, or by 0.04 × 10²¹ V/m² where it is small.", "At Y3 the asymmetry comes out as 0.12. Only Vzz is given as a value, and it shows only that the gradient is near zero, since in a metal so small a one may be mostly the k-mesh's noise.", "At Sc the asymmetry comes out as 0.70, and 45Sc's coupling and highest NQR line as 0.078 and 0.016 MHz. Only Vzz is given as a value, and it shows only that the gradient is near zero, since in a metal so small a one may be mostly the k-mesh's noise."]}, "run_times": {"this_property": ["r²SCAN single point with electric field gradients, 2 runs (12 atoms): 13 s (288 k-points) and 26 s (9×9×9 k-mesh) on 16 vCPUs (AMD EPYC).", "r²SCAN single point (12 atoms, 288 k-points): 25 s on 16 vCPUs (AMD EPYC).", "Together these used 17 vCPU-minutes."]}}